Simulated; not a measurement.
{"formula": "K2PbHgO4", "space_group": "P2/m", "property": "relaxed structure and formation energy", "method": {"name": "r²SCAN", "program": "dft", "known_error": "On oxides and halides in our tests, it missed measured formation enthalpies by 0.07 eV per atom and volumes by 1% on average. Its competing phases and elements may have used any of our builds. Put on one zero, their energies agreed within 0.13 meV per atom in nine of ten, but about one magnetic run in fifty ended in another state."}, "notes": ["A learned potential took the relaxation's first steps, and DFT finished it. No distortion of lower symmetry was looked for, except any that an order of spins or orbitals brings, so the crystal may be unstable against one.", "The values with spin–orbit coupling rest on a further run, with no atom moved. All the others leave it out. In our tests on four compounds of Pb, formation energies lay 0.12 eV per atom below measured enthalpies on average without the coupling, and 0.03 below with it.", "The hull is built from a list of measured and predicted phases of these elements, in the same method. Most of those were relaxed by a learned potential and then loosely by DFT, which in a few left the potential's cell as it was.", "Without spin–orbit coupling, which lowers free atoms of Tl, Pb, Bi and Po, the cohesive energy is too high.", "A label such as K1 counts that element's sites, in the structure's order.", "The formation energy is relative to bcc K, fcc Pb, solid Hg and O₂ molecules.", "Our list of phases has no other structure of this formula, so none was compared."], "caution": "Some of these results are doubtful; see the notes after them.", "structure": {"cell": {"a": 6.113, "b": 3.423, "c": 6.447, "beta": 109.51}, "sites": [["K", "1a", 0, 0, 0], ["K", "1e", 0.5, 0.5, 0], ["Pb", "1f", 0, 0.5, 0.5], ["Hg", "1g", 0.5, 0, 0.5], ["O", "2m", 0.2089, 0, 0.7026], ["O", "2n", 0.2398, 0.5, 0.3144]], "relaxed_in": "r²SCAN", "before_relaxation": {"source": "a calculated one from the Alexandria database", "space_group": "P2/m", "cell": {"a": 6.235, "b": 3.477, "c": 6.552, "beta": 110}, "sites": [["K", "1a", 0, 0, 0], ["K", "1e", 0.5, 0.5, 0], ["Pb", "1f", 0, 0.5, 0.5], ["Hg", "1g", 0.5, 0, 0.5], ["O", "2m", 0.2086, 0, 0.7047], ["O", "2n", 0.2398, 0.5, 0.3154]]}}, "values": {"formation_energy_eV_per_atom": -1.133, "energy_above_hull_meV_per_atom": 22, "cohesive_energy_eV_per_atom": 3.18, "band_gap_eV": 0.51, "gap_is_direct": false, "least_direct_gap_eV": 0.64, "density_g_per_cm3": 7.18, "volume_Å3_per_atom": 15.9, "magnetic_order": "none", "formation_energy_with_spin_orbit_eV_per_atom": -1.099, "band_gap_with_spin_orbit_eV": 0.49, "least_direct_gap_with_spin_orbit_eV": 0.62, "dimensions_of_bonding": 3, "is_polar": false, "nearest_neighbours_Å": {"Pb–O": 2.18, "Hg–O": 2.37, "K–O": 2.64}, "neighbours": {"K1": "6 O (2 at 2.64 and 4 at 2.68 Å) [KO₆ octahedron, angles 74 to 106°]", "K2": "6 O (4 at 2.74 and 2 at 2.97 Å) [KO₆ octahedron, angles 77 to 103°]", "Pb": "6 O (2 at 2.18 and 4 at 2.27 Å) [PbO₆ octahedron, angles 82 to 98°]", "Hg": "6 O (4 at 2.37 and 2 at 2.53 Å) [HgO₆ octahedron, angles 78 to 102°]", "O1": "2 Pb at 2.27 Å (98° apart), 1 Hg at 2.53 Å and 3 K (1 at 2.64 and 2 at 2.74 Å)", "O2": "1 Pb at 2.18 Å, 2 Hg at 2.37 Å and 3 K (2 at 2.68 and 1 at 2.97 Å)"}, "shortest_distances_of_other_pairs_Å": {"K–K": 3.42, "Pb–Pb": 3.42, "Hg–Hg": 3.42, "Pb–Hg": 3.5, "K–Pb": 3.63, "K–Hg": 3.63}, "lowest_mixture_of_other_formulas": [{"formula": "K2Pb3O7", "space_group": "Pnma", "share_of_atoms": 0.5, "formation_energy_eV_per_atom": -1.245, "structure_is_by_analogy": true}, {"formula": "K2HgO2", "space_group": "I4/mmm", "share_of_atoms": 0.417, "formation_energy_eV_per_atom": -1.197, "structure_is_from": "the Materials Project"}, {"formula": "HgO", "space_group": "Pnma", "share_of_atoms": 0.083, "formation_energy_eV_per_atom": -0.403, "structure_is_from": "the Materials Project"}], "energy_above_that_mixture_meV_per_atom": 22}, "notes_on_the_results": {"notes": ["With a gap as narrow as this crystal's, r²SCAN can put the wrong valley lowest, as it does in Ge.", "Through its 6 O, Pb shares edges with 2 Pb and 4 Hg. Through its 6 O, Hg shares edges with 4 Pb and 2 Hg. That count leaves out K.", "No moments survive from a start with parallel spins.", "The band gap is indirect, from the zone-boundary point k = (0, 0, 0.5) to Γ. The least direct gap lies at Γ. Here k is in the reciprocal axes of the conventional cell.", "Spin–orbit coupling changes the gap by at most a third, and on average narrows the direct gaps by under a third of the least one, so the bands are taken not to be inverted by it.", "At its size, the gap in r²SCAN is typically 20 to 40% too narrow, by our tests, and can be under half the real one."]}, "run_times": {"relaxation_and_ground_state": ["The learned potential PET-MAD, first guess at the structure, which DFT may not use (8 atoms): 14 s on 4 vCPUs (AMD EPYC).", "r²SCAN single point, 4 runs (8 atoms): from 12 s (100 k-points) to 28 s (300 k-points) on 4 vCPUs (Intel Xeon), summing to 82 s.", "r²SCAN relaxation (8 atoms, 144 k-points, 6 steps): 5 s on 16 vCPUs (AMD EPYC).", "r²SCAN single point with band energies (8 atoms, 168 k-points, bands at 282 k-points): 8 s on 16 vCPUs (Intel Xeon).", "r²SCAN single point with band energies, 2 runs (8 atoms, 168 k-points): 10 s (bands at 11 k-points) and 11 s (bands at 21 k-points) on 4 vCPUs (Intel Xeon).", "r²SCAN+SOC single point with band energies, 2 runs (8 atoms, 100 k-points): 7 s (bands at 14 k-points) and 7 s (with a search for the band edges over many further k-points) on 16 vCPUs (Intel Xeon).", "Together these used 15 vCPU-minutes."]}}